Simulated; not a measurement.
{"formula": "Y2FeB10", "space_group": "Pbam", "property": "Mössbauer parameters", "of": {"nucleus": "57Fe"}, "method": {"name": "r²SCAN", "program": "dft", "known_error": "In our tests its isomer shifts missed 37 measured ones by 0.07 mm/s on average, and its splittings were typically a quarter off, but far more in FeSi, FeP and FeSe and where d orbitals are nearly degenerate."}, "notes": ["The parameters are for atoms at rest. Velocities are for the γ ray of 14.41 keV. The splitting has the sign of eQVzz, for the excited level's tabulated quadrupole moment Q of +160 mb (Stone, IAEA, INDC(NDS)-0833, 2021).", "The isomer shift is against α-iron, at room temperature, from the density at the nucleus by a straight line that is fitted to the measured shifts of 37 sites.", "Where the asymmetry is near 1, the signs and Vzz's axis say little.", "The remaining notes are on the crystal's structure and ground state.", "r²SCAN puts the magnetic metals Cr, Fe and Co too low in energy beside many of their compounds, so one that has been made can seem unstable, most of all where that element is among its competing phases."], "values": {"sites": {"Fe": {"isomer_shift_mm_per_s": -0.1, "quadrupole_splitting_mm_per_s": -0.16, "Vzz_1e21_V_per_m2": -0.85, "asymmetry": 0.83, "Vzz_axis": "towards a neighbouring B"}}}, "structure": {"cell": {"a": 5.566, "b": 11.073, "c": 4.141}, "sites": [["Y", "4g", 0.2153, 0.3711, 0], ["Fe", "2b", 0, 0, 0.5], ["B", "4h", 0.0317, 0.1855, 0.5], ["B", "4h", 0.1289, 0.5391, 0.5], ["B", "4h", 0.1561, 0.6982, 0.5], ["B", "8i", 0.2037, 0.1132, 0.2014]], "relaxed_in": "r²SCAN", "starting_structure": "a calculated one from the Alexandria database"}, "ground_state": {"method": "r²SCAN", "program": "dft", "energy_above_hull_meV_per_atom": 18, "magnetic_order": "none"}, "notes_on_the_results": {"notes": ["At Fe, a coarser mesh of k-points changes the quadrupole splitting by 0.02 mm/s.", "By Löwdin's projections, Fe's d orbitals hold 6.87 electrons, and dxy + dx²−y² − (dxz + dyz)/2 − dz² is +0.07, with z along the axis of Vzz. These counts move charge from anions to cations, so they compare only between sites with like neighbours, and to about 0.03 electron. A positive imbalance makes Vzz more positive, but uneven p orbitals, which aren't counted, often outweigh it."]}, "run_times": {"this_property": ["r²SCAN single point with electric field gradients, 2 runs (26 atoms): 9 s (210 k-points) and 11 s (420 k-points) on 16 vCPUs (AMD EPYC).", "r²SCAN single point (26 atoms, 378 k-points): 15 s on 16 vCPUs (AMD EPYC).", "Together these used 9.3 vCPU-minutes."]}}